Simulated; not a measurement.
{"formula": "SrAl2H2", "space_group": "P-3m1", "property": "optical response and colour of a metal", "method": {"name": "r²SCAN", "program": "dft", "known_error": "In our tests on 21 metals, its reflectance near 633 nm missed the measured one by 4 percentage points in the median, but by 19 to 28 in copper, TiN and AuAl₂, and in an earlier test by 38 in VN."}, "notes": ["The spectrum is that of independent particles, without local fields or spin–orbit coupling. The free electrons' damping isn't calculated, but taken as 0.1 eV. The transitions between bands are smeared by 0.1 eV, and their lifetimes, which would smooth peaks and dips, are left out.", "A reflectance is a flat surface's at normal incidence, and the colour is that of its mirror reflection in daylight. They and ε are means over polarisations. The film is free-standing and has that mean ε, and the sunlight is AM1.5G. The sphere is far smaller than the wavelength, and a value for a range is a mean over photon energy. The dip is the lowest clear local minimum from 390 to 750 nm, and its place is only rough."], "caution": "Some of these results are doubtful; see the notes after them.", "structure": {"cell": {"a": 4.52, "c": 4.77}, "sites": [["Sr", "1a", 0, 0, 0], ["Al", "2d", "1/3", "2/3", 0.4592], ["H", "2d", "1/3", "2/3", 0.1031]], "relaxed_in": "r²SCAN", "starting_structure": "a measured one, of the deuterated compound, from the Crystallography Open Database"}, "values": {"unscreened_plasma_energy_of_free_electrons_eV": null, "polarisation_of_plasmon_and_onset": "none, as they are those of the mean ε", "lowest_plasmon_eV": null, "interband_onset_eV": null, "reflectance_percent": {"450 nm": 46, "550 nm": 42, "633 nm": 43, "650 nm": 43}, "permittivity_at_633_nm": {"ε1": 8.4, "ε2": 13}, "dip_in_reflectance": {"wavelength_nm": 510, "reflectance_percent": 42}, "interband_ε2": {"0.5 eV": 0.16, "0.75 eV": 0.0, "1 eV": 1.3, "1.25 eV": 11, "1.5 eV": 19, "2 eV": 13, "3 eV": 15, "5 eV": 5.8}, "colour_CIELAB": {"L*": 71, "a*": 2, "b*": -3, "C*": 4}, "sunlight_absorbed_by_an_opaque_piece_percent": 58, "daylight_through_a_10_nm_film_percent": 32, "width_of_hyperbolic_range_eV": 0.0, "absorption_of_a_small_sphere_in_water_um2_per_um3": {"400 to 700 nm": 11, "700 to 1350 nm": 2.1}, "mean_interband_ε2_from_800_to_2500_nm": 6.0}, "ground_state": {"method": "r²SCAN", "program": "dft", "energy_above_hull_meV_per_atom": 29, "magnetic_order": "none"}, "notes_on_the_results": {"notes": ["In this method it is a semimetal, whose few free carriers depend on how the Fermi level is smeared. Their plasma energy comes out about 1.4 eV (1.5 across c and 1.2 along c), which is too rough to count as a value, and the plasmon gets none either.", "Up to 8 eV, the mean ε₂ of the transitions between bands has local peaks of 19 at 1.5 eV and 16 at 2.8 eV. It is already over 1 at 0.3 eV, the lowest energy that is looked at, so no onset is given. But it falls under 1 higher up. Counting only energies below 5 eV, it stays there longest from 0.42 eV, and that stretch ends at 0.98 eV.", "At 633 nm, by axis, ε is 5.8 + 18i across c and 14 + 4.3i along c. Depending on the polarisation, it reflects 47% across c and 34% along c, a contrast of 13 points.", "The absorption of a small sphere of it in water has no strong, clear peak between 0.5 and 5 eV, but rises to 75 μm² per μm³ by 5 eV. The sphere's plasmon needs ε₁ near −3.5 and a small ε₂.", "From 2.88 eV to 4.32 eV, ε₁ is negative for one polarisation and positive for another. But to count as hyperbolic it has to be larger in size than ε₂ in both, and no such range is 0.05 eV wide. Within that stretch it comes nearest at 3.65 eV, where ε is −5.3 + 8.8i across c and 9.2 + 15i along c."]}, "run_times": {"this_property": ["r²SCAN single point with independent-particle optics (5 atoms, 900 k-points, 31 empty bands): 6.2 min on 4 vCPUs (AMD EPYC)."]}}